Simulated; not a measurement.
{"formula": "TbB4", "space_group": "P4/mbm", "property": "relaxed structure and ground state", "method": {"name": "B3LYP", "program": "our DFT code", "in_general": "The crystal is relaxed with density functional theory in our DFT code, a plane-wave PAW code, using B3LYP, a hybrid functional that was fitted to molecules, with a fifth of exact exchange, with spin. DFT starts from a learned potential's guess (PET-MAD or PET-OMat) where that lies near the starting structure, and from the starting structure too where the guess goes far. A few collinear magnetic orders are tried wherever a moment survives, and the relaxation keeps the starting symmetry unless such an order lowers it. All this is at 0 K, for perfectly ordered crystals, without zero-point energy, spin–orbit coupling, a Hubbard U or long-range dispersion forces. Here r²SCAN relaxes each crystal first and searches its magnetic orders. B3LYP then relaxes it again on a coarser k-mesh, and its energy is corrected to the usual mesh by the change that r²SCAN shows between the two. In HSE06, where we tested it, that leaves an error of about 2 meV per atom in an insulator, and up to 20 in a metal. Where both functionals give a crystal no moments and a gap of over 0.15 eV, and r²SCAN shows that the coarser mesh displaces its structure, that is corrected in the same way.", "caveats": ["Holding 4f in the core can leave false steps in formation energy against La and Lu, which keep it in the valence. We haven't measured them in B3LYP. A frozen 4f shell overstates the lanthanides' contraction. In our r²SCAN tests against measured cells, insulators' volumes were typically 2% too large with Pr or Nd and 1 to 2% too small with Dy to Tm, against 0.5% too large with Y, La or Lu.", "Our PAW files hold the 4f electrons of Tb in the core, as those of a trivalent ion, so its 4f moments and levels are left out unless a method treats that shell by name."]}, "notes": ["Tb is calculated as trivalent, with its 4f electrons held in the core, so their moment and levels are left out. Its PAW file is pslibrary's, regenerated by Quantum ESPRESSO 7.5's atomic code with an added f projector that was set by agreement with VASP.", "Holding 4f in the core can leave false steps in formation energy against La and Lu, which keep it in the valence. We haven't measured them in B3LYP. A frozen 4f shell overstates the lanthanides' contraction. In our r²SCAN tests against measured cells, insulators' volumes were typically 2% too large with Pr or Nd and 1 to 2% too small with Dy to Tm, against 0.5% too large with Y, La or Lu.", "B3LYP began from r²SCAN's result, and ran on a coarser k-mesh. Its energy is corrected to the usual mesh by the change that r²SCAN shows between the two, which in a metal leaves it uncertain by 5 to 20 meV per atom."], "structure": {"cell": {"a": 7.127, "c": 4.052}, "sites": [["Tb", "4g", 0.1792, 0.6792, 0], ["B", "4e", 0, 0, 0.2043], ["B", "4h", 0.4128, 0.9128, 0.5], ["B", "8j", 0.0384, 0.1748, 0.5]], "relaxed_in": "B3LYP", "starting_structure": "a measured one from the Crystallography Open Database", "before_relaxation": {"space_group": "P4/mbm", "cell": {"a": 7.12, "c": 4.031}, "sites": [["Tb", "4g", 0.183, 0.683, 0], ["B", "4e", 0, 0, 0.207], ["B", "4h", 0.418, 0.918, 0.5], ["B", "8j", 0.044, 0.176, 0.5]]}}, "values": {"volume_Å3_per_atom": 10.29, "density_g_per_cm3": 6.52, "formation_energy_eV_per_atom": -0.616, "band_gap_eV": 0.0, "magnetic_order_without_4f_moments": "none"}, "measured": ["Measured at an unlisted temperature: a = 7.120 Å and c = 4.031 Å (Elf et al., Solid State Communications, 1981; COD 1511519). The relaxed volume is 0.7% larger. In the measured cell, the relaxed fractional coordinates put every atom within 0.06 Å of its measured place."], "notes_on_the_results": {"notes": ["Relaxed TbB₄: space group P4/mbm, 20 atoms in the primitive cell, 10.29 Å³ per atom, 6.52 g/cm³", "Neighbours: Tb has 18 B at 2.75 to 3.11 Å and 5 Tb (1 at 3.61 and 4 at 3.70 Å). B1 has 5 B (1 at 1.66 and 4 at 1.75 Å) and 4 Tb at 2.75 Å. B2 has 3 B (2 at 1.73 and 1 at 1.76 Å) and 6 Tb (4 at 2.85 and 2 at 3.11 Å). B3 has 5 B (1 at 1.73, 2 at 1.75 and 2 at 1.80 Å) and 4 Tb (2 at 2.76 and 2 at 2.86 Å).", "Formation energy: −0.616 eV per atom, from hcp Tb (space group P6_3/mmc, with weak ferromagnetic 5d moments in B3LYP) and α-rhombohedral B (space group R-3m).", "Magnetism: no moments. Tb's 4f moment is left out, since its 4f electrons are held in the core.", "r²SCAN had relaxed the crystal to 10.17 Å³ per atom.", "Band gap (B3LYP): none, so it is a metal."]}, "run_times": {"this_calculation": ["Our DFT code, r²SCAN single point, 5 runs (20 atoms): from 7 s (48 k-points, spin-polarised) to 38 s (160 k-points, spin-polarised, light settings) on 4 vCPUs, summing to 1.9 min.", "Our DFT code, r²SCAN single point (20 atoms, 432 k-points): 4 s on 16 vCPUs (AMD EPYC).", "Our DFT code, r²SCAN relaxation (20 atoms, 180 k-points, 5 steps): 5 s on 16 vCPUs (AMD EPYC).", "Our DFT code, B3LYP relaxation (20 atoms, 54 k-points, 5 steps): 7.3 min on 16 vCPUs (Intel Xeon).", "Together these used 2.1 vCPU-hours."]}}